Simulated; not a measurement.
{"formula": "YFeGa2", "space_group": "Cmmm", "property": "altermagnetism and spin splitting", "method": {"name": "r²SCAN", "program": "dft", "known_error": "Its classing of a given order agreed with a second analysis for all 137 antiferromagnets in our tests, so it is as sure as the calculated order and structure."}, "notes": ["The remaining notes are on the crystal's structure and ground state.", "r²SCAN puts the magnetic metals Cr, Fe and Co too low in energy beside many of their compounds, so one that has been made can seem unstable, most of all where that element is among its competing phases.", "r²SCAN can give a metal moments that are too large, or that the real one lacks, and can choose the wrong order."], "values": {"is_altermagnet": false, "largest_spin_moment_within_a_sphere_μB": 2.42}, "structure": {"cell": {"a": 4.116, "b": 17.557, "c": 4.138}, "sites": [["Y", "4i", 0, 0.3545, 0], ["Fe", "4j", 0, 0.0738, 0.5], ["Ga", "2a", 0, 0, 0], ["Ga", "2c", 0.5, 0, 0.5], ["Ga", "4j", 0, 0.2109, 0.5]], "relaxed_in": "r²SCAN", "starting_structure": "a calculated one from the Open Quantum Materials Database"}, "ground_state": {"method": "r²SCAN", "program": "dft", "energy_above_hull_meV_per_atom": 142, "magnetic_order": "antiferromagnetic"}, "notes_on_the_results": {"notes": ["In the calculated order, spins are parallel out to 6.39 Å, and opposed in all of the Fe–Fe pairs at 6.52 Å and in all at 7.72 Å. The real crystal's pattern can be another.", "It isn't an altermagnet, since a translation takes one spin's atoms to the other's, which makes the two spins' bands the same at every k-point. None of the orders that were searched is one."]}}